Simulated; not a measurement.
{"formula": "Cu2ZrTe3", "space_group": "C2/m", "property": "point defect", "of": {"defect": "Mg on Cu's site", "site": ["Cu", "4i", 0.0487, 0, 0.1482]}, "method": {"name": "r²SCAN+rVV10 supercell at one k-point, searched from several starting structures in PBEsol, corrected for its size, and set against HSE06's band edges", "program": "VASP 6.6.1, with our DFT code for the band edges and the permittivity, and pydefect 0.10.1 for the correction", "known_error": "Twenty donors' levels were 0.15 eV from measured ones on average, but the seven deeper than 0.1 eV were 0.4 off and the worst 1.4; formation energies were 0.5 eV off for Schottky and Frenkel pairs, nearly all in halides, and a like calculation of neutral oxygen vacancies was 0.8 eV off; those tests had no host whose gap r²SCAN closes."}, "notes": ["The remaining notes are on the crystal's structure and ground state.", "r²SCAN+rVV10 puts Cu's and Ag's filled d levels too high, so such a compound's gap is typically 0.6 to 1.1 eV too narrow, and can close."], "caution": "Some of these results are doubtful; see the notes after them.", "structure": {"cell": {"a": 20.375, "b": 4.062, "c": 7.289, "beta": 98.83}, "sites": [["Cu", "4i", 0.0487, 0, 0.1482], ["Cu", "4i", 0.2857, 0, 0.576], ["Zr", "4i", 0.3539, 0, 0.9493], ["Te", "4i", 0.079, 0, 0.8171], ["Te", "4i", 0.2499, 0, 0.2204], ["Te", "4i", 0.4154, 0, 0.6372]], "relaxed_in": "r²SCAN+rVV10", "starting_structure": "a calculated one from the Materials Project"}, "values": {"host_band_gap_eV": 0.3, "stable_charges": [1, 0], "transition_levels": [{"charges": "+1/0", "above_valence_band_eV": 0.24, "below_conduction_band_eV": 0.06, "kind": "shallow donor"}], "formation_energy_with_fermi_level_at_valence_band_top_eV": {"+1": 0.88, "0": 1.12}, "formation_energy_with_fermi_level_in_mid_gap_eV": 1.03, "growth_for_these_energies": {"favours_the_defect": "most", "chemical_potentials_from_elements_at_0_K_eV": {"Mg": -1.66, "Cu": 0.0}, "in_equilibrium_with": ["elemental Cu", "solid ZrTe₂ from the Materials Project", "solid MgTe from the Materials Project"]}}, "ground_state": {"method": "r²SCAN+rVV10", "program": "our DFT code", "energy_above_hull_meV_per_atom": 0, "magnetic_order": "none"}, "notes_on_the_results": {"notes": ["Charges from +1 to −1 were calculated, in a supercell of 48 atoms whose images lie 10.9 Å apart. There, at one mean-value k-point, away from Γ, VASP relaxed eleven defect structures with PBEsol, and then, with r²SCAN+rVV10, the best at each charge that the defect held. A relaxation stops, often at its first step in the second functional, once it is predicted to gain under 4 meV more in the first or 8 meV in the second, and that gain is counted. One that runs out of steps may have up to 50 meV left. The size correction (after Kumagai and Oba) uses a static permittivity of 11 to 21 by axis, from our DFT code's perturbation theory with r²SCAN. That functional gives this crystal next to no gap, so the permittivity is a rough one, from a coarse k-mesh that avoids the points of high symmetry, and with the response to a field in HSE06. Of two sites it is on the one that is lowest at a charge of +1, by 0.06 eV in PBEsol. Its other charges were started only there, and on another site its levels may differ.", "Aligned by the mean electrostatic potential, HSE06's valence-band top lies 0.29 eV below r²SCAN+rVV10's, and its conduction-band bottom 0.02 eV above r²SCAN+rVV10's, whose bands overlap by 0.01 eV with the supercell's settings. Since its bands meet or nearly do, r²SCAN+rVV10's edges needn't be the same states as HSE06's, so whatever rests on them is rough. Spin–orbit coupling is left out, and may narrow that gap by up to a few tenths of an eV. Unless it is said below, a deep level stays put while those edges move, so its depth changes by that edge's shift.", "The level (+1/0) is shallow: no deeper state of its electron was found by a search that began in PBEsol, and a hydrogen-like model with a calculated band mass of 0.94 free-electron masses binds it by roughly 0.06 eV.", "At a charge of +1, it has 4 Te at 2.68 to 2.80 Å and 1 Cu at 2.83 Å, where Cu had 4 Te at 2.58 to 2.65 Å, 1 Cu at 2.70 Å and 2 Zr at 3.00 Å (of which 2 Zr are now 3.35 Å away), and lies 0.4 Å off the site.", "At a charge of −1 the extra electrons spread widely from each of the search's usual starting structures that settled in PBEsol, whose conduction band lies too low. A DX centre isn't ruled out.", "With so narrow a gap in r²SCAN the bands are far from parabolic, so the band mass is rough, and so is a shallow level's depth. Only the nearest neighbours are listed, so longer bonds may be left out."]}, "run_times": {"this_property": ["Our DFT code, r²SCAN single point (12 atoms, 36 k-points): 10 s on 4 vCPUs (AMD EPYC).", "Our DFT code, r²SCAN single point (12 atoms, 360 k-points): 16 s on 16 vCPUs (AMD EPYC).", "Our DFT code, r²SCAN single point with band energies, 3 runs (12 atoms, 160 k-points): from 10 s (bands at 21 k-points) to 22 s (bands at 233 k-points) on 16 vCPUs (AMD EPYC), summing to 43 s.", "Our DFT code, r²SCAN single point with band energies (12 atoms, 80 k-points, bands at 4 k-points): 20 s on 4 vCPUs (AMD EPYC).", "Our DFT code, HSE06 single point with band energies, 4 runs (12 atoms, 64 k-points): from 6.2 min (bands at 3 k-points) to 8.2 min (bands at 11 k-points) on 16 vCPUs (AMD EPYC), summing to 30 min.", "Our DFT code, HSE06 single point (12 atoms, 64 k-points): 3.6 min on 16 vCPUs (AMD EPYC).", "Our DFT code, r²SCAN DFPT permittivity and Born charges with their ground state, stopped by an error (12 atoms, 36 k-points): 4.5 min on 16 vCPUs (AMD EPYC).", "Our DFT code, HSE06 DFPT permittivity and Born charges with their ground state (12 atoms, 36 k-points): 46 min on 32 vCPUs (AMD EPYC).", "Our DFT code, r²SCAN DFPT Γ-point phonons with their ground state (12 atoms, 36 k-points): 19 min on 16 vCPUs (AMD EPYC).", "pydefect, finite-size charge corrections, 10 runs: 2 to 3 s each on 4 vCPUs (AMD EPYC), summing to 28 s.", "Its runs, timed or not, include those on the perfect crystal, and any on an element, but not those behind its hull of competing phases."]}}